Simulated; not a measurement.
{"formula": "HfHSeBr", "space_group": "R3m", "property": "spin–orbit splittings at the band edges", "method": {"name": "r²SCAN with spin–orbit coupling", "program": "dft", "known_error": "In our tests on 11 semiconductors with no atom heavier than tellurium, r²SCAN's split-off energies were typically 5% under the measured ones (in Carrier and Wei, arXiv:cond-mat/0403409), while its gaps are usually too narrow, and its spin splittings have had only one test against measurement (Sakano et al., arXiv:1205.3005)."}, "notes": ["The bands, and so the gap, were made self-consistent with spin–orbit coupling, with no atom moved.", "Coordinates of k are in the reciprocal axes of the conventional cell.", "The remaining notes are on the crystal's structure and ground state.", "The gap in r²SCAN+rVV10 is typically 20 to 30% too narrow, by our tests.", "With spin–orbit coupling a gap in r²SCAN+rVV10 is usually too narrow, so it needn't be nearer the real one than the gap without."], "values": {"r²SCAN_gap_without_the_coupling_eV": 2.24, "r²SCAN_gap_with_the_coupling_eV": 2.05, "valence_top_at": "near k = (0.09, 0, 1.38)", "conduction_bottom_at": "near k = (0.2, 0, 0.09)", "valence_spin_splitting_meV": 220, "conduction_spin_splitting_meV": 110}, "structure": {"cell": {"a": 3.561, "c": 20.461}, "sites": [["Hf", "3a", 0, 0, 0], ["H", "3a", 0, 0, 0.3385], ["Se", "3a", 0, 0, 0.5835], ["Br", "3a", 0, 0, 0.7606]], "relaxed_in": "r²SCAN+rVV10", "starting_structure": "a calculated one from the Alexandria database"}, "ground_state": {"method": "r²SCAN+rVV10", "program": "dft", "energy_above_hull_meV_per_atom": 0, "magnetic_order": "none"}, "notes_on_the_results": {"notes": ["Without the coupling, neither edge is a threefold level that lies clear of the other bands, so no split-off energy is given.", "Spins at the valence edge: the band's two branches lie 222 meV apart. The edge lies 0.189 Å⁻¹ from the zone-boundary point k = (0, 0, 1.5), where time reversal makes them meet, and 330 meV higher than the band there. That is more than the splitting, so the edge has been moved by something else, and no linear coefficient describes it. Close to that point the band's branches part by 2αk, with α of 1.36 eV Å across [0 0 1] and next to nothing along it, which doesn't count as the edge's.", "Spins at the conduction edge: the band's two branches lie 111 meV apart. The edge is a valley away from the k-points at which time reversal makes them meet, so it has no linear coefficient. Of such points the band comes nearest to the edge at the zone-boundary point k = (0, 0, 1.5), 217 meV higher, near which its branches part by 2αk, with α of 0.09 eV Å across [0 0 1] and next to nothing along it."]}, "run_times": {"this_property": ["r²SCAN single point, 2 runs (4 atoms): 7 s (196 k-points) and 11 s (578 k-points) on 4 vCPUs (Intel Xeon).", "r²SCAN single point with band energies, 4 runs (4 atoms, 196 k-points): from 5 s (bands at 96 k-points) to 9 s (bands at 31 k-points) on 4 vCPUs, summing to 30 s.", "r²SCAN+SOC single point with band energies (4 atoms, 196 k-points, with a search for the band edges over many further k-points): 21 s on 4 vCPUs (AMD EPYC).", "Together these used 4.6 vCPU-minutes."]}}